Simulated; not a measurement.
{"layers_of": "NO", "formula": "NO", "series": "Only the coverage changes.", "face": "ScSi(010)", "about": "Part of a network of reactions for the thermal atomic layer deposition of ScSi on itself. The slab was cut from the crystal at rev-vdW-DF2's lattice (a = 3.975, b = 9.870, c = 3.658 Å), and is 7.6 Å thick, with its lowest 50% of atoms held and Sc and Si outermost. In rev-vdW-DF2 it had the lowest surface energy of 26 endings of 9 low-index faces that aren't polar, each in its smallest cell, at chemical potentials midway between those of the film's equilibria with its two neighbouring solids. In rev-vdW-DF2's tests of this slab with Cl, CO and an adatom, a finer k-mesh than the energies' moved an energy of adsorption by up to 0.01 eV (0.6%), a wider cell (where the site was the same) by 0.007 eV (0.3%), and more held layers by 0.02 eV (1.1%), where the percentages are of those energies' mean size. Its low work function can bring the program's warning of density in the vacuum, but 7.5 Å more vacuum moved the energies of HN(CH₃)₂, CH₃ and Br by at most 0.001 eV (0.1% of their binding).", "method": "Plane-wave PAW DFT in our DFT code. rev-vdW-DF2 made the structures and vibrations, from starts that learned potentials proposed, and r²SCAN+rVV10, optB88-vdW and RPBE are single points on those structures. optB88-vdW is close kin to rev-vdW-DF2, so their agreement shows little. RPBE has no dispersion, so it binds large fragments too weakly, to the slab and to each other. A star marks what is adsorbed. Energies are electronic, with no zero-point energy unless they say so. PET-MAD ran with D3 dispersion. The slab is Sc32Si32, with its lowest 32 atoms held, in a cell of 1.16 nm² by 22.5 Å, with a dipole correction. Its k-mesh is 2×2 shifted for structures and 3×3 for energies, which are extrapolated from a Gaussian smearing of 0.2 eV. Each energy had a search for lower electronic states. rev-vdW-DF2's also tested for a magnet, and the other methods have spin only where it found one. Each layer is the lowest that was found with every copy whole and touching the slab, and with no atom of the slab over about 1.8 Å from its site. It has to repeat with the cell, so an order that doesn't fit is missed. Copies may not come within bonding distance, of about 1.25 single bonds, except by metal, Si or B atoms, or as bare P. Nothing here tests a layer against breaking up, or against a compound of the film.", "known_errors": ["Against 9 binding energies of H, O and small molecules on Ru, Rh and Ir, derived from measurements, the mean absolute error was 0.33 eV (29% of the mean size) in rev-vdW-DF2, 0.49 (43%) in r²SCAN+rVV10, 0.33 (29%) in optB88-vdW and 0.29 (25%) in RPBE. In rev-vdW-DF2, all of them were too strong. RPBE's error is mostly that of NH₃ and two alkanes, which it binds too weakly or not at all. In rev-vdW-DF2, 7 differences between them of over 0.2 eV (0.61 on average) were 25% off, and 100% had the right sign. So rev-vdW-DF2 missed our pass mark (0.2 eV and 25%, with differences under 50% off and 85% right in sign). Trends between faces are barely tested. No measured case had a halogen, a precursor or a large ligand, or was on Mo or a compound.", "Against the 7 densest layers seen in vacuum on Ru and Rh, the mean absolute error was 0.10 of a layer (17% of the mean size) in rev-vdW-DF2, 0.14 (23%) in r²SCAN+rVV10, 0.10 (17%) in optB88-vdW and 0.08 (14%) in RPBE. Ours end where one more molecule binds by under 30 kT, partly at assumed temperatures, and Cl's and Br's were 56% and 31% too dense in rev-vdW-DF2, though slow sticking may limit the measured ones. Against 2 measured falls of binding with coverage on Ru, the mean absolute error was 0.18 eV (41% of the mean size) in rev-vdW-DF2, 0.15 (34%) in r²SCAN+rVV10, 0.18 (40%) in optB88-vdW and 0.07 (16%) in RPBE. So rev-vdW-DF2 met our pass mark (20% in the layers, and 0.2 eV and 50% in the falls). No measured case was of a large ligand, or on Mo or a compound.", "For 42 random fragments and faces, a search twice as long from another seed differed by 0.010 eV a copy on average over 216 counts (4% of their mean change with coverage), and 0.24 at worst, where no atom of the slab had moved by over 0.8 Å. Where one had, it was 0.037 eV a copy on average over 69 counts (11% of their mean change with coverage), and 0.23 at worst.", "In 54 random cases with no spin in the narrower cells, VASP's r²SCAN+rVV10 gave the changes in a copy's mean energy with coverage within 0.011 eV of this program's on average (2.4% of their mean size), and 0.05 eV at worst."], "search": "At each count the learned potential PET-MAD began 80 to 96 relaxations, of ordered and random arrangements and of changes to the lowest. Another learned potential also ranked the lowest, with short anneals. DFT relaxed up to 5 of each count, and a lower one may exist.", "reaction": "NO(g) → NO*", "how_to_read": "A further copy's energy is the mean for those added since the row before. Structures have z from the clean slab's highest atom. Only the last listed copy vibrates, with everything else still, and it needn't be a typical one.", "clean_face_in_rev-vdW-DF2": {"sides_Å": [[10.8, 0.0], [-0.9, 10.77]], "repeats_of_its_smallest_cell": 8, "work_function_eV": 2.93, "highest_atoms_Å": "Si 6.81 7.40 -2.08; Si 1.41 7.40 -2.08; Si 4.34 4.71 -2.08; Si 7.26 2.02 -2.08; Si 9.74 4.71 -2.08; Si 1.86 2.02 -2.08; Si 3.89 10.10 -2.08; Si 9.29 10.10 -2.08; Si 5.58 6.06 -0.42; Si 0.17 6.06 -0.42; Si 3.10 3.37 -0.42; Si 6.02 0.67 -0.42; Si 8.50 3.37 -0.42; Si 0.62 0.67 -0.42; Si 2.65 8.75 -0.42; Si 8.05 8.75 -0.42; Sc 8.28 6.06 0.00; Sc 2.87 6.06 0.00; Sc 5.80 3.37 0.00; Sc 8.72 0.67 0.00; Sc 0.40 3.37 0.00; Sc 3.32 0.67 0.00; Sc 5.35 8.75 0.00; Sc -0.05 8.75 0.00"}, "layers": [{"copies": 1, "per_nm²": 0.9, "each_further_copy_eV": {"rev-vdW-DF2": -3.46, "r²SCAN+rVV10": -3.49, "optB88-vdW": -3.59, "RPBE": -2.65, "range": "0.94 eV, 29% of their mean size (0.13 eV without RPBE)", "signs": "agree"}, "in_rev-vdW-DF2": {"copies_by_their_bonds": {"N to 2 Sc and 1 Si; O to 2 Sc": 1}, "bonds_to_the_slab_Å": {"N–Sc": "2.38", "N–Si": "1.78", "O–Sc": "2.16"}, "mean_bader_charge_e": -2.16, "work_function_eV": 3.21, "largest_move_of_a_slab_atom_Å": 0.56, "the_last_copy's_wavenumbers_cm-1": "183 213 299 329 432 572", "structure_Å": "N 5.77 0.91 0.79; O 6.84 -0.08 1.40"}}, {"copies": 4, "per_nm²": 3.4, "mean_of_all_copies_eV": {"rev-vdW-DF2": -3.44, "r²SCAN+rVV10": -3.48, "optB88-vdW": -3.52, "RPBE": -2.6}, "in_rev-vdW-DF2": {"copies_by_their_bonds": {"N to 2 Sc and 1 Si; O to 2 Sc": 2, "N to 2 Sc and 1 Si; O to 1 Sc": 1, "N to 2 Sc and 2 Si; O to 1 Sc": 1}, "bonds_to_the_slab_Å": {"N–Sc": "2.07 to 2.19", "N–Si": "1.86 to 2.03", "O–Sc": "1.98 to 2.25"}, "to_the_nearest_other_copy_Å": "2.73 to 3.06", "mean_bader_charge_e": -1.86, "work_function_eV": 4.29, "largest_move_of_a_slab_atom_Å": 0.83, "the_last_copy_is_bonded": "N to 2 Sc and 1 Si; O to 2 Sc", "the_last_copy's_wavenumbers_cm-1": "253 317 406 430 453 864", "structure_Å": "N 6.22 6.84 0.94; O 6.99 6.10 1.85; N 6.51 0.94 0.99; O 7.05 -0.30 1.50; N 4.41 4.68 0.60; O 3.76 5.25 1.74; N 2.58 2.69 0.95; O 3.76 2.14 1.58"}}, {"copies": 6, "per_nm²": 5.2, "mean_of_all_copies_eV": {"rev-vdW-DF2": -3.37, "r²SCAN+rVV10": -3.42, "optB88-vdW": -3.49, "RPBE": -2.53}, "in_rev-vdW-DF2": {"copies_by_their_bonds": {"N to 2 Sc and 1 Si; O to 2 Sc": 3, "N to 2 Sc and 2 Si; O to 2 Sc": 1, "N to 3 Sc and 1 Si; O to 2 Sc": 1, "N to 2 Sc and 2 Si; O to 1 Sc": 1}, "bonds_to_the_slab_Å": {"N–Sc": "2.13 to 2.58", "N–Si": "1.77 to 2.06", "O–Sc": "2.00 to 2.29"}, "to_the_nearest_other_copy_Å": "2.74 to 3.50", "mean_bader_charge_e": -2.0, "work_function_eV": 4.29, "largest_move_of_a_slab_atom_Å": 1.37, "the_last_copy_is_bonded": "N to 2 Sc and 1 Si; O to 2 Sc", "the_last_copy's_wavenumbers_cm-1": "233 312 350 393 509 792", "structure_Å": "N 4.00 5.02 0.45; O 3.82 5.19 1.89; N 6.12 6.68 0.94; O 6.61 5.52 1.68; N -0.20 6.28 0.91; O 0.59 5.13 1.66; N 2.31 8.39 1.00; O 1.66 9.61 1.50; N 7.07 2.17 0.82; O 7.78 1.55 1.92; N 2.52 2.73 0.93; O 3.70 2.37 1.73"}}, {"copies": 8, "per_nm²": 6.9, "mean_of_all_copies_eV": {"rev-vdW-DF2": -3.42, "r²SCAN+rVV10": -3.52, "optB88-vdW": -3.59, "RPBE": -2.56}, "in_rev-vdW-DF2": {"copies_by_their_bonds": {"N to 2 Sc and 1 Si; O to 2 Sc": 8}, "bonds_to_the_slab_Å": {"N–Sc": "2.20 to 2.22", "N–Si": "1.81", "O–Sc": "2.05 to 2.09"}, "to_the_nearest_other_copy_Å": "2.99", "mean_bader_charge_e": -2.08, "work_function_eV": 3.74, "largest_move_of_a_slab_atom_Å": 1.33, "the_last_copy's_wavenumbers_cm-1": "229 293 337 415 533 629", "structure_Å": "N 8.18 8.88 1.09; O 9.55 8.54 1.66; N 0.75 0.80 1.09; O 2.11 0.47 1.65; N 3.22 3.49 1.09; O 4.59 3.16 1.66; N 5.70 6.18 1.09; O 7.07 5.85 1.66; N 2.52 8.61 1.09; O 2.96 7.27 1.65; N 5.90 0.53 1.09; O 6.34 -0.81 1.65; N 8.38 3.23 1.09; O 8.82 1.88 1.66; N 0.05 5.92 1.09; O 0.49 4.58 1.65"}}, {"copies": 10, "per_nm²": 8.6, "mean_of_all_copies_eV": {"rev-vdW-DF2": -3.33, "r²SCAN+rVV10": -3.43, "optB88-vdW": -3.47, "RPBE": -2.43}, "in_rev-vdW-DF2": {"copies_by_their_bonds": {"N to 2 Sc and 1 Si; O to 2 Sc": 6, "N to 3 Sc and 1 Si; O to 2 Sc": 2, "N to 2 Sc and 2 Si; O to 2 Sc": 2}, "bonds_to_the_slab_Å": {"N–Sc": "2.11 to 2.75", "N–Si": "1.75 to 1.97", "O–Sc": "2.00 to 2.27"}, "to_the_nearest_other_copy_Å": "2.60 to 2.72", "mean_bader_charge_e": -2.03, "work_function_eV": 4.18, "largest_move_of_a_slab_atom_Å": 1.58, "the_last_copy_is_bonded": "N to 2 Sc and 1 Si; O to 2 Sc", "the_last_copy's_wavenumbers_cm-1": "206 346 383 427 620 802", "structure_Å": "N 7.44 8.06 1.03; O 8.67 7.75 1.81; N 6.69 1.26 0.96; O 7.20 0.21 1.85; N 8.58 3.67 1.04; O 9.71 2.90 1.75; N -0.06 6.18 1.09; O 1.07 5.28 1.58; N 2.37 7.98 0.98; O 3.65 7.76 1.70; N 3.86 10.21 0.54; O 3.71 10.44 1.97; N 3.07 3.53 1.04; O 4.21 2.84 1.75; N 5.29 5.49 0.96; O 6.49 5.23 1.74; N 10.10 -0.67 0.53; O 9.96 -0.45 1.95; N 1.19 1.14 1.01; O 1.74 0.01 1.77"}}], "denser_layers": "With 11 copies PET-MAD's relaxations left no such layer: one of the slab's atoms left its site (24 starts); a copy broke up (6 starts); two copies came within bonding distance (2 starts). DFT didn't try that count. So the last row is where the search ended, and a real layer may saturate before or after it.", "unevenness": "In rev-vdW-DF2 these counts lie above patches of a thinner and a denser layer: 6 (0.33 eV a cell). Either the copies gather into islands, or the denser layer rebuilds the face, or the cell or the search missed a lower arrangement.", "lower_structures": ["In rev-vdW-DF2, with 1 in the cell, a start in which a copy broke up ended 2.48 eV a cell lower, so that layer is at best metastable.", "In rev-vdW-DF2, with 8 in the cell, a start in which a copy broke up ended 2.37 eV a cell lower, so that layer is at best metastable.", "In rev-vdW-DF2, with 10 in the cell, a start in which a copy broke up ended 7.48 eV a cell lower, so that layer is at best metastable."], "doubts": ["Some of these results are doubtful; see the notes after them."], "notes_on_the_results": {"doubts": ["With 4, 6, 8, 10 in the cell, atoms of the slab move by up to 1.6 Å, which the listed structures don't show. So those energies include a lifting of atoms or a rebuilding of the face, which wasn't searched for itself. They can lie several eV a cell above the lowest, so no further copy's energy is listed between such a row and the next."]}, "run_times": ["a search for a fragment's layers with the learned potential PET-MAD (88 atoms): 2,180 s on 16 vCPUs (AMD EPYC).", "anneals by molecular dynamics, and relaxations with a learned potential, and not DFT, 5 runs (66 to 84 atoms): 57 to 138 s each on one shared H100.", "relaxations with a learned potential, and not DFT, 5 runs (66 to 84 atoms): 1 to 2 s each on one shared H100.", "rev-vdW-DF2 relaxation of a slab in our DFT code, 23 runs (64 to 84 atoms): 41 to 373 s each on 16 vCPUs (AMD EPYC, Intel Xeon).", "rev-vdW-DF2 single point on a slab in our DFT code, with a search for lower electronic states, 7 runs (64 to 84 atoms): 38 to 799 s each on 16 vCPUs (AMD EPYC, Intel Xeon).", "r²SCAN+rVV10 single point on a slab in our DFT code, with a search for lower electronic states, 6 runs (64 to 84 atoms): 85 to 267 s each on 16 vCPUs (AMD EPYC, Intel Xeon).", "optB88-vdW single point on a slab in our DFT code, with a search for lower electronic states, 6 runs (64 to 84 atoms): 47 to 136 s each on 16 vCPUs (AMD EPYC, Intel Xeon).", "RPBE single point on a slab in our DFT code, with a search for lower electronic states, 6 runs (64 to 84 atoms): 26 to 70 s each on 16 vCPUs (AMD EPYC, Intel Xeon).", "rev-vdW-DF2 force constants of an adsorbate by finite differences in our DFT code, 5 runs (66 to 84 atoms): 144 to 478 s each on 16 vCPUs (AMD EPYC, Intel Xeon)."]}